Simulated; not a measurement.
{"formula": "Sr2Ir2GaSn3", "space_group": "Cm", "property": "orbital make-up of the electronic states", "method": {"name": "r²SCAN, with Löwdin's projections of the states", "program": "our DFT code", "known_error": "In our tests on 61 crystals, our DFT code and VASP agreed within 0.05 eV on a centre and 1 point on a share nine times in ten, but another choice of orbitals often changes a share by 10 to 60% of itself, and typically moves a centre by 0.1 eV, or by 0.3 for an early metal's d and 0.7 for a metal's p."}, "notes": ["Our DFT code projects the states on free atoms' orbitals, made orthogonal by Löwdin's method, and our own script averages over energy, so counts and shares are approximate.", "A shell's centre is the mean energy of the middle 80% of its filled states, over all its element's atoms, and its marks are the means around their 10% and 90% points. Its count includes its share of the bonds, so a formally empty shell has one too.", "Energies are from the Fermi level, and states are counted down to −12 eV, or −17 for Ga 4s, Ga 4p, Sn 5s and Sn 5p. A shell may have gaps between its marks, so its centre is a mean and needn't be a level. Weight in a distant band can pull a mark far out, and the centre too.", "Densities of states are of both spins, and are converged to about 5%, except beside narrow peaks and in dips. Those at the Fermi level are averaged over about 0.1 eV, so beside a steep edge they take in its tail.", "The rest of the states lies in shells that aren't named, such as most elements' outer s, or in no orbital, as between the atoms. Most metals' empty p shells aren't projected on, so their neighbours' counts and shares take in part of that weight.", "The empty d shell of Sr is projected on for the shares, and not for the counts.", "The d shell of Sr is wide enough to take in part of the neighbours' states, so its weight at the Fermi level can be too high.", "These states are calculated without spin–orbit coupling, which would split Ir 5d and Sn 5p."], "values": {"filled_shells": {"Ir 5d": {"electrons_per_atom": 8.3, "centre_eV": -2.52, "lower_mark_eV": -4.5, "upper_mark_eV": -1.1}, "Ga 4s": {"electrons_per_atom": 1.3, "centre_eV": -6.41, "lower_mark_eV": -9.1, "upper_mark_eV": -2.3}, "Ga 4p": {"electrons_per_atom": 2.3, "centre_eV": -2.91, "lower_mark_eV": -7.4, "upper_mark_eV": -0.5}, "Sn 5s": {"electrons_per_atom": 1.5, "centre_eV": -7.54, "lower_mark_eV": -9.8, "upper_mark_eV": -2.7}, "Sn 5p": {"electrons_per_atom": 2.9, "centre_eV": -3.0, "lower_mark_eV": -6.5, "upper_mark_eV": -0.6}}, "states_at_the_fermi_level_per_eV_per_atom": 0.47, "mean_states_per_eV_per_atom_in_ranges_from_the_fermi_level": {"−1.5 to 0 eV": 0.58, "−0.3 to 0 eV": 0.5, "0 to 0.3 eV": 0.38, "0 to 1.5 eV": 0.34}, "shares_at_the_fermi_level_percent": {"Sn 5p": 31, "Ir 5d": 27, "Sr 4d": 21, "Ga 4p": 9, "Sn 5s": 3, "Ga 4s": 1, "the rest": 7}, "states_at_the_fermi_level_per_eV_per_atom_of_its_element": {"Sr 4d": 0.39, "Ir 5d": 0.51, "Ga 4s": 0.048, "Ga 4p": 0.34, "Sn 5s": 0.043, "Sn 5p": 0.39}}, "structure": {"cell": {"a": 11.657, "b": 4.326, "c": 7.506, "beta": 89.99}, "sites": [["Sr", "2a", 0, 0, 0], ["Sr", "2a", 0.1196, 0, 0.4812], ["Ir", "2a", 0.2695, 0, 0.0074], ["Ir", "2a", 0.8364, 0, 0.4986], ["Ga", "2a", 0.7329, 0, 0.193], ["Sn", "2a", 0.3986, 0, 0.7016], ["Sn", "2a", 0.4027, 0, 0.2998], ["Sn", "2a", 0.7085, 0, 0.8056]], "relaxed_in": "r²SCAN", "starting_structure": "a calculated one from the Open Quantum Materials Database"}, "ground_state": {"method": "r²SCAN", "program": "our DFT code", "energy_above_hull_meV_per_atom": 27, "magnetic_order": "none"}, "notes_on_the_results": {"notes": ["Within 1.5 eV of the Fermi level the density of states, per eV and atom and averaged over about 0.1 eV, is highest (0.79) at the lower end of that range. Within 1.5 eV of the Fermi level it is lowest (0.30) at +1.20 eV."]}, "run_times": {"this_property": ["Our DFT code, r²SCAN single point with density of states, 2 runs (8 atoms, 405 k-points, 2,304-point k-mesh for the density of states): 76 to 89 s each on 16 vCPUs (AMD EPYC).", "Of these, the runs added for the analysis of the shells (methods run: r²SCAN) used 20 vCPU-minutes.", "Of these, the runs added for the analysis of the Fermi level (methods run: r²SCAN) used 24 vCPU-minutes.", "A calculation may also rest on runs that weren't added for it."]}}